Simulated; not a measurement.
{"formula": "RbRuH2Cl8", "space_group": "P-1", "property": "relaxed structure and formation energy", "method": {"name": "r²SCAN+rVV10", "program": "dft"}, "notes": ["The hull is built from a list of measured and predicted phases of these elements, in the same method. Most of those were relaxed by a learned potential and then loosely by DFT, which in a few left the potential's cell as it was.", "In our tests the cohesive energies of 22 transition metals missed by 0.4 eV per atom on average, and a compound carries its elements' errors in proportion.", "A label such as Cl1 counts that element's sites, in the structure's order.", "The formation energy is relative to bcc Rb, hcp Ru, H₂ molecules and Cl₂ molecules.", "Our list of phases has no other structure of this formula, so none was compared.", "Its gap is called direct or indirect in the zone of the magnetic cell, which is twice as large as the crystal's primitive cell and folds its bands.", "Without a U, the gap in r²SCAN+rVV10 of a compound with moments on an open d shell can be several times too narrow.", "The calculation leaves out spin–orbit coupling, which is strong on Ru, and can change or remove the moments, and with them the order and any gap.", "r²SCAN+rVV10 can choose the wrong magnetic order, or give one to a crystal that really has none."], "values": {"formation_energy_eV_per_atom": -0.984, "energy_above_hull_meV_per_atom": 11, "cohesive_energy_eV_per_atom": 2.87, "band_gap_eV": 1.09, "gap_is_direct": false, "least_direct_gap_eV": 1.13, "density_g_per_cm3": 2.84, "volume_Å3_per_atom": 23.0, "magnetic_order": "antiferromagnetic", "kind_of_order_is_decided_in_this_method": true, "net_moment_μB_per_formula_unit": 0.0, "dimensions_of_bonding": 3, "is_polar": false, "nearest_neighbours_Å": {"H–Cl": 1.31, "Ru–Cl": 2.28, "Rb–Cl": 3.47}, "neighbours": {"Rb": "12 Cl at 3.47 to 3.58 Å [RbCl₁₂ cuboctahedron]", "Ru": "6 Cl (2 at 2.28, 2 at 2.31 and 2 at 2.33 Å) [RuCl₆ octahedron]", "H": "1 Cl at 1.31 Å, facing 1 Cl at 2.17 Å (Cl–H···Cl 173°)", "Cl1": "1 Ru at 2.28 Å and 1 Rb at 3.48 Å", "Cl2": "1 H at 1.31 Å and 2 Rb at 3.49 and 3.53 Å (Rb–Cl–Rb 125°)", "Cl3": "1 H at 2.17 Å (bonded to another atom), 1 Ru at 2.33 Å and 1 Rb at 3.50 Å", "Cl4": "1 Ru at 2.31 Å and 2 Rb at 3.47 and 3.58 Å"}, "lowest_mixture_of_other_formulas": [{"formula": "RbRuCl6", "space_group": "C2/c", "share_of_atoms": 0.667, "formation_energy_eV_per_atom": -1.177, "structure_is_from": "our own calculations"}, {"formula": "HCl", "space_group": "Cmc2_1", "share_of_atoms": 0.333, "formation_energy_eV_per_atom": -0.632, "structure_is_from": "the Materials Project"}], "energy_above_that_mixture_meV_per_atom": 11}, "structure": {"cell": {"a": 6.051, "b": 6.239, "c": 7.615, "alpha": 84.12, "beta": 77.51, "gamma": 80.33}, "sites": [["Rb", "1a", 0, 0, 0], ["Ru", "1f", 0.5, 0, 0.5], ["H", "2i", 0.3695, 0.4146, 0.2008], ["Cl", "2i", 0.1416, 0.1977, 0.5518], ["Cl", "2i", 0.208, 0.457, 0.1065], ["Cl", "2i", 0.3546, 0.6969, 0.6561], ["Cl", "2i", 0.4442, 0.8935, 0.2332]], "relaxed_in": "r²SCAN+rVV10", "before_relaxation": {"source": "a calculated one from the Alexandria database", "space_group": "P-1", "cell": {"a": 6.523, "b": 6.925, "c": 7.649, "alpha": 86.97, "beta": 78.9, "gamma": 82.07}, "sites": [["Rb", "1a", 0, 0, 0], ["Ru", "1f", 0.5, 0, 0.5], ["H", "2i", 0.3531, 0.3791, 0.2008], ["Cl", "2i", 0.1618, 0.162, 0.5612], ["Cl", "2i", 0.1962, 0.4349, 0.1164], ["Cl", "2i", 0.3856, 0.7278, 0.6685], ["Cl", "2i", 0.4297, 0.8756, 0.2458]]}}, "notes_on_the_results": {"notes": ["DFT reaches this structure both by itself and after a learned potential has taken the relaxation's first steps. No distortion of lower symmetry was looked for, except any that an order of spins or orbitals brings, so the crystal may be unstable against one."], "on_the_method": {"known_error": "On compounds with a large volume per atom in our tests, it missed measured formation enthalpies by 0.06 eV per atom and volumes by 1.7% on average. Its competing phases and elements may have used any of our builds. Put on one zero, their energies agreed within 0.13 meV per atom in nine of ten, but about one magnetic run in fifty ended in another state."}}, "run_times": {"relaxation_and_ground_state": ["The learned potential PET-MAD, first guess at the structure, which DFT may not use (12 atoms): 12 s on 4 vCPUs (AMD EPYC).", "r²SCAN+rVV10 single point, 23 runs (spin-polarised): from 3 s (12 atoms, 48 k-points, light settings) to 33 s (12 atoms, 192 k-points) on 16 vCPUs, summing to 4.6 min.", "r²SCAN+rVV10 single point (12 atoms, 48 k-points, light settings): 9 s on 4 vCPUs (Intel Xeon).", "r²SCAN+rVV10 relaxation, 3 runs (12 atoms, spin-polarised): from 5 s (40 k-points, 2 steps) to 10 s (3×3×3 k-mesh, 6 steps) on 16 vCPUs (AMD EPYC), summing to 24 s.", "r²SCAN+rVV10 single point with band energies, 3 runs (24 atoms, 72 k-points, spin-polarised): from 19 s (bands at 60 k-points) to 1.8 min (bands at 107 k-points) on 16 vCPUs, summing to 2.6 min.", "Together these used 2.0 vCPU-hours."]}}